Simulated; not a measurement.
{"formula": "BeCdSn2As4", "space_group": "I-42m", "property": "large polarons", "method": {"name": "r²SCAN+rVV10, by Fröhlich's model and Feynman's solution of it, from the band masses, the Born charges and the vibrations at Γ, with the response to a field in r²SCAN", "program": "dft", "known_error": "In our tests on six simple semiconductors and halides, the electrons' coupling lay within 20% of the value that follows from measurements in five (listed by Devreese, arXiv:cond-mat/0004497) and was half of it in CuCl (whose measured phonon we took from memory), and holes, edges of d or f bands and compounds of Pb, Bi or Po weren't tested."}, "notes": ["Spin–orbit coupling is left out. Where the edge is made of the p, d or f levels of Sn or As, it can change a mass severalfold, and the other values change with the mass.", "Masses are in electron masses, at the polar phonons' energy from each band edge, and α is the Fröhlich coupling. The model leaves out short-range forces, which can trap a carrier whatever its α.", "Here k is in the reciprocal vectors of the cell that is given.", "The remaining notes are on the crystal's structure and ground state.", "The ground state's two gaps alone don't show whether spin–orbit coupling has inverted the bands.", "With spin–orbit coupling a gap in r²SCAN+rVV10 is usually too narrow, unless the bands are inverted, so it needn't be nearer the real one than the gap without."], "caution": "Some of these results are doubtful; see the notes after them.", "values": {"electron_frohlich_coupling": null, "electron_polaron_binding_meV": null, "electron_polaron_mass_m_e": null, "hole_frohlich_coupling": 0.124, "hole_polaron_binding_meV": 3.3, "hole_polaron_mass_m_e": 0.32, "mean_longitudinal_polar_phonon_meV": 27}, "structure": {"cell": {"a": 5.879, "c": 11.437}, "sites": [["Be", "2a", 0, 0, 0], ["Cd", "2b", 0, 0, 0.5], ["Sn", "4d", 0, 0.5, 0.25], ["As", "8i", 0.2242, 0.2242, 0.1113]], "relaxed_in": "r²SCAN+rVV10", "starting_structure": "a calculated one from the Alexandria database"}, "ground_state": {"method": "r²SCAN+rVV10", "program": "dft", "energy_above_hull_meV_per_atom": 10, "magnetic_order": "none"}, "notes_on_the_results": {"notes": ["ε∞ is 13.70 and ε₀ is 15.9, and 1/ε∞ − 1/ε₀, as a mean over directions, is 0.0102. The longitudinal polar modes that screen most lie between 13 and 58 meV. One mean stands for them only roughly.", "Electrons, at the zone-boundary point k = (0.5, 0.5, 0): the conductivity mass is 0.13, and α uses ⟨√m⟩² = 0.13. Summed over the polar modes, α is 0.09, and with a mean phonon of 27 meV the length √(ħ/2mω) is 32.7 Å. The polaron is bound by 2.3 meV, and its mass is 0.13. None of these numbers for the electrons counts as a value, since in r²SCAN+rVV10 another valley at Γ, or a flat stretch of the band, lies within 0.05 eV of their edge, and the model leaves that out.", "Holes, at Γ: the conductivity mass is 0.31, and α uses ⟨√m⟩² = 0.27, over 2 bands. Summed over the polar modes, α is 0.12, and with a mean phonon of 27 meV the length √(ħ/2mω) is 23.0 Å. The polaron is bound by 3.3 meV, and its mass is 0.32. With the band's anisotropy, the coupling is taken to add to the polaron's mass as α = 0.15 would in a round band. By direction and band, the masses run from about 0.033 to 1.9 or more, so one mass stands for them only roughly.", "With so narrow a calculated gap, ε∞ and a light band's mass can be far off, and the polarons' values with them.", "Spin–orbit coupling may invert the bands, and these values, which leave it out, could then be far off.", "The remaining notes are on the crystal's structure and ground state.", "In r²SCAN+rVV10, a gap as narrow as this crystal's is often half the real one, or less."]}, "run_times": {"this_property": ["r²SCAN+rVV10 finite-difference Γ-point phonons with their ground state (8 atoms, 200 k-points): 65 s on 16 vCPUs (AMD EPYC).", "r²SCAN DFPT permittivity and Born charges with their ground state (8 atoms, 200 k-points, further k-points of its own for the field's response): 82 s on 16 vCPUs (AMD EPYC).", "r²SCAN+rVV10 single point with band energies, 3 runs (8 atoms, 147 k-points): from 10 s (bands at 3 k-points) to 17 s (bands at 42 k-points) on 4 vCPUs (AMD EPYC), summing to 43 s.", "Together these used 42 vCPU-minutes."]}}